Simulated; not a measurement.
{"material": "amorphous Hf₅₃Zr₄₇ oxide", "family": "optical oxide films and glasses", "design": {"base": "Hf", "second": "Zr", "second_percent": 47, "third": null, "third_percent": 0, "fourth": null, "fourth_percent": 0}, "nominal_atomic_percent": {"Hf": 17.67, "O": 66.67, "Zr": 15.67}, "method": "One cell of this glass, which learned potentials quenched from the melt and DFT then relaxed. One cell's values scatter about the glass's. Springs kept the hot anions from pairing. So fast a quench leaves more disorder than a real glass has, and the composition may really crystallise or unmix. VASP then calculated the cells in r²SCAN+rVV10 at one k-point, without spin. A cell counts as relaxed if no force is over 0.15 eV/Å. A learned potential proposes how the ions follow a strain or a field, and directions in which it slides are pinned. That can leave one cell's modulus a fifth too high. The moduli are Voigt's averages, an upper bound. Neighbours are counted within 1.32 times the cation's usual distance to its three nearest anions, and their means are over the cations. The mean bond length averages each kind of bond's median. The formation energy is from the elements' crystals and molecules, whose runs had their own cutoff and k-meshes, with no correction. The electrons' responses are plain r²SCAN's. The spectrum is of independent electrons on a finer mesh, with the empty bands raised by HSE06's shift. Tauc's line is fitted where α is 30,000 to 200,000 per cm, and no gap is given where it ends well below the cells' lowest transitions. The index is at 633 nm, from ε∞ in a finite field, with that spectrum's dispersion.", "check_against_measurements": {"summary": "Against measurements on dense films and bulk glasses of oxides and oxynitrides, this method's mean error, and its root-mean-square error in a change, were: density 1% low and 5% (45 cases); Young's modulus 18% low and 21% (29 cases); index 1% high and 3% (34 cases); dielectric constant κ 3% low and 37% (76 cases); Tauc gap 13% low and 23% (31 cases, and 1 with no value). Over amorphous materials of all sorts, they were 1% high and 2% for 50 bond lengths, and 1% high and 13% for 53 coordination numbers. No formation energy or thermal conductivity was compared.", "properties": {"density": {"bar": "met", "least_change_taken_as_resolved": "12%"}, "Young's modulus": {"bar": "missed, with an error in a change of 21% (23% among films), against a bar of 11% and 64% for predicting no change", "least_change_taken_as_resolved": "26%"}, "refractive index": {"bar": "missed, with an error in a change of 4.1% among films, against a bar of 3.5% and 19% for predicting no change", "least_change_taken_as_resolved": "7%"}, "dielectric constant κ": {"bar": "missed, with an error in a change of 37% (45% among films), against a bar of 15% and 90% for predicting no change", "least_change_taken_as_resolved": "57%"}, "Tauc gap": {"bar": "missed, with an error in a change of 23%, against a bar of 9% and 39% for predicting no change", "least_change_taken_as_resolved": "26%"}, "mean bond length": {"bar": "missed, with an error in a change of 2.7% among films, against a bar of 2% and 22% for predicting no change", "least_change_taken_as_resolved": "4%"}, "mean coordination number": {"bar": "missed, with an error in a change of 13% (15% among films), against a bar of 10% and 69% for predicting no change", "least_change_taken_as_resolved": "17%"}}}, "known_limit": "In the comparison with measurements, five of nine films with much La or Zr had a calculated κ of 1.6 to 1.8 times the measured one, though two of LaLuO₃ had a third too little. So a rise in κ that comes from adding either may not be real.", "atoms_in_the_cell": {"Hf": 18, "O": 68, "Zr": 16}, "density_g_per_cm3": 7.526, "youngs_modulus_gpa": 143.065, "mean_coordination": 6.412, "mean_bond_length_angstrom": 2.117, "formation_energy_ev_per_atom": -3.677, "static_dielectric_constant": 21.745, "refractive_index": 2.135, "tauc_gap_ev": 5.118, "bulk_modulus_gpa": 135.703, "shear_modulus_gpa": 54.015, "electronic_dielectric_constant": 4.412, "hse06_gap_between_levels_at_gamma_ev": 4.864, "failures": [], "structure_from_the_learned_potential": {"cubic_cell_side_angstrom": 10.838, "positions_angstrom": {"Hf": [[5.435, 1.159, 5.765], [10.623, 10.631, 6.283], [1.605, 6.193, 6.833], [2.346, 7.186, 3.469], [10.457, 1.822, 3.511], [7.413, 6.063, 3.842], [4.074, 2.799, 0.254], [4.829, 8.056, 6.021], [6.114, 2.99, 8.417], [5.263, 9.043, 2.929], [8.289, 2.673, 5.919], [4.986, 5.681, 1.533], [9.569, 7.963, 8.61], [1.591, 6.115, 0.067], [0.799, 2.203, 10.778], [0.649, 3.139, 6.218], [7.8, 3.321, 1.04], [1.909, 8.579, 8.777]], "O": [[9.097, 6.038, 8.119], [3.168, 10.041, 9.364], [1.19, 8.671, 2.949], [6.361, 9.851, 9.402], [5.685, 5.08, 3.45], [5.792, 10.735, 4.092], [1.229, 6.534, 4.986], [3.563, 10.382, 2.633], [9.825, 8.432, 1.218], [9.233, 10.165, 7.9], [6.356, 5.044, 8.531], [10.135, 1.801, 7.024], [8.798, 2.315, 2.51], [5.77, 3.903, 0.827], [10.463, 6.451, 10.328], [2.553, 1.977, 9.889], [6.92, 2.103, 4.573], [8.144, 4.947, 2.268], [2.335, 6.312, 8.997], [7.925, 5.096, 5.509], [7.022, 9.878, 2.053], [8.529, 0.07, 10.606], [2.016, 2.249, 7.177], [4.222, 2.443, 4.619], [3.228, 4.886, 6.687], [5.403, 6.08, 6.167], [3.16, 4.723, 0.875], [9.97, 9.108, 5.286], [10.789, 0.855, 9.596], [8.935, 7.182, 3.142], [4.855, 1.392, 7.818], [5.678, 7.511, 8.204], [9.064, 0.871, 4.901], [5.971, 3.301, 6.415], [3.485, 0.363, 5.769], [0.43, 7.648, 7.584], [3.185, 7.685, 7.182], [6.286, 7.805, 4.278], [6.638, 6.946, 1.308], [4.701, 6.406, 10.387], [9.497, 2.782, 10.465], [2.224, 8.168, 0.044], [7.362, 1.074, 7.17], [3.168, 5.138, 3.806], [1.438, 10.194, 7.402], [5.613, 9.847, 6.442], [4.035, 7.319, 2.253], [8.073, 7.778, 10.083], [9.908, 3.3, 4.859], [8.003, 8.062, 7.146], [3.145, 2.416, 2.063], [0.35, 4.678, 7.386], [0.462, 2.783, 1.885], [5.053, 9.2, 0.717], [6.99, 1.965, 9.929], [3.689, 8.4, 4.493], [1.226, 5.925, 2.074], [8.33, 4.989, 10.639], [1.52, 2.863, 4.29], [0.848, 4.215, 10.274], [9.754, 10.735, 2.559], [6.664, 1.632, 1.684], [0.101, 9.048, 9.666], [4.511, 0.831, 0.227], [8.363, 3.325, 8.024], [1.268, 0.242, 0.901], [0.894, 0.478, 4.602], [4.403, 3.769, 9.229]], "Zr": [[10.285, 10.179, 0.393], [3.061, 10.061, 0.627], [2.856, 0.982, 4.0], [7.331, 6.108, 7.186], [6.044, 7.911, 10.246], [1.995, 4.017, 2.605], [7.603, 0.677, 3.245], [8.937, 1.387, 8.949], [9.834, 4.606, 9.356], [6.431, 0.141, 0.347], [2.949, 0.788, 7.986], [7.168, 9.851, 7.628], [4.349, 5.749, 8.405], [10.139, 8.831, 3.334], [8.734, 6.669, 0.995], [4.581, 4.387, 5.114]]}}, "structure_relaxed_by_dft": {"cubic_cell_side_angstrom": 10.832, "positions_angstrom": {"Hf": [[5.435, 1.16, 5.758], [10.616, 10.638, 6.265], [1.596, 6.193, 6.833], [2.349, 7.192, 3.476], [10.45, 1.83, 3.498], [7.422, 6.046, 3.836], [4.094, 2.778, 0.263], [4.821, 8.043, 6.029], [6.128, 2.984, 8.408], [5.267, 9.03, 2.934], [8.284, 2.691, 5.92], [4.971, 5.67, 1.548], [9.55, 8.0, 8.583], [1.597, 6.105, 0.066], [0.818, 2.205, 10.77], [0.657, 3.153, 6.212], [7.797, 3.318, 1.02], [1.898, 8.58, 8.766]], "O": [[9.08, 6.059, 8.129], [3.162, 10.041, 9.359], [1.186, 8.671, 2.937], [6.345, 9.834, 9.397], [5.692, 5.072, 3.456], [5.806, 10.721, 4.108], [1.221, 6.505, 4.974], [3.576, 10.362, 2.638], [9.808, 8.436, 1.217], [9.232, 10.16, 7.885], [6.351, 5.038, 8.535], [10.12, 1.816, 7.019], [8.798, 2.32, 2.489], [5.771, 3.904, 0.839], [10.464, 6.433, 10.349], [2.576, 1.981, 9.889], [6.918, 2.115, 4.57], [8.14, 4.939, 2.26], [2.327, 6.308, 8.982], [7.92, 5.087, 5.512], [7.032, 9.868, 2.063], [8.532, 0.061, 10.575], [1.981, 2.246, 7.213], [4.228, 2.436, 4.602], [3.191, 4.865, 6.66], [5.378, 6.064, 6.176], [3.16, 4.704, 0.873], [9.966, 9.104, 5.286], [10.809, 0.86, 9.58], [8.933, 7.167, 3.134], [4.861, 1.397, 7.81], [5.655, 7.489, 8.203], [9.063, 0.877, 4.897], [5.965, 3.305, 6.41], [3.476, 0.375, 5.773], [0.415, 7.643, 7.586], [3.154, 7.686, 7.16], [6.271, 7.781, 4.284], [6.62, 6.933, 1.31], [4.685, 6.391, 10.391], [9.514, 2.783, 10.451], [2.217, 8.157, 0.038], [7.358, 1.089, 7.164], [3.189, 5.151, 3.782], [1.427, 10.189, 7.395], [5.582, 9.844, 6.456], [4.032, 7.327, 2.251], [8.073, 7.772, 10.073], [9.907, 3.3, 4.852], [7.963, 8.071, 7.135], [3.138, 2.402, 2.056], [0.332, 4.682, 7.395], [0.468, 2.787, 1.88], [5.061, 9.189, 0.725], [6.996, 1.983, 9.944], [3.685, 8.399, 4.498], [1.242, 5.927, 2.073], [8.313, 4.98, 10.621], [1.531, 2.866, 4.29], [0.863, 4.213, 10.257], [9.757, 10.738, 2.559], [6.658, 1.628, 1.681], [0.093, 9.044, 9.665], [4.52, 0.816, 0.229], [8.348, 3.334, 8.017], [1.28, 0.247, 0.902], [0.899, 0.492, 4.601], [4.409, 3.758, 9.229]], "Zr": [[10.289, 10.177, 0.402], [3.066, 10.042, 0.63], [2.858, 0.976, 3.987], [7.321, 6.106, 7.191], [6.04, 7.893, 10.243], [1.997, 4.02, 2.605], [7.598, 0.688, 3.244], [8.958, 1.389, 8.94], [9.84, 4.618, 9.344], [6.442, 0.128, 0.348], [2.953, 0.782, 7.976], [7.148, 9.871, 7.621], [4.339, 5.717, 8.422], [10.124, 8.819, 3.328], [8.735, 6.657, 0.988], [4.579, 4.38, 5.115]]}}, "run_times": ["melt and quench on the learned potential PET-MAD-S 1.6 (with VASP's single points, to correct its pressure), 4 runs (102 atoms): 6,492 to 8,487 s each on 4 vCPUs (AMD EPYC, Intel Xeon).", "r²SCAN+rVV10 relaxation in VASP, 6 runs (102 atoms): 265 to 737 s each on 16 vCPUs (AMD EPYC, Intel Xeon).", "r²SCAN response to a field in VASP, 4 runs (102 atoms): 1,062 to 2,627 s each on 16 vCPUs (AMD EPYC, Intel Xeon).", "r²SCAN+rVV10 force constants in VASP, 4 runs (102 atoms): 461 to 598 s each on 16 vCPUs (Intel Xeon).", "r²SCAN+rVV10 elastic constants in VASP, 6 runs (102 atoms): 840 to 8,031 s each on 16 vCPUs (AMD EPYC, Intel Xeon).", "HSE06 levels in VASP, 4 runs (102 atoms): 199 to 221 s each on 16 vCPUs (AMD EPYC).", "r²SCAN optical spectrum in VASP, 4 runs (102 atoms): 927 to 1,144 s each on 16 vCPUs (AMD EPYC).", "melt and quench on the learned potential PET-MAD-S 1.6, 2 runs (102 atoms): 3,666 to 9,513 s each on 4 vCPUs (AMD EPYC, Intel Xeon)."]}